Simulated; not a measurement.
{"material": "amorphous SiO₂/largely crystalline HfO₂ with an oxide layer of 75% Ge and 25% Mg", "family": "dipole layers between amorphous silica and largely crystalline hafnia", "design": {"dopant": "Mg", "codopant": "Ge", "share": 75}, "added_cations_1e14_per_cm2": {"Ge": 5.44, "Mg": 1.81}, "method": "Learned potentials made this structure. NEP89 quenched the two films, and PET-MAD relaxed them, and then, with every mass set to 25 u, melted the middle of the stack at 5000 K, held it at 3200 K for 4.5 ps, cooled it to 1400 K in 9 ps and then to 100 K, and relaxed it. r²SCAN at 500 eV (PAW, Γ point, dipole correction) then relaxed it for up to 12 steps, towards 0.12 eV/Å. Atoms tagged 0 stayed where the potentials put them, and those tagged 2 moved as one body. The undoped stacks' and crystalline oxides' values were calculated beforehand in the DFT code, with the same PAW files. A threshold shift is the vacuum step of a blank, which is the same stack with a layer of HfO₂, less this stack's.", "check_against_measurements": "This method missed its check: for six elements, differences between mean shifts were 0.32 V off, where 0.25 was allowed and predicting no change gives 0.44. That supports a large change's direction, and not its size. The other quantities are unchecked. No measured shift was compared for Ge.", "limits": "There is no silicon channel, gate metal or fixed charge, and the layer was put at the interface by hand. The potentials have no explicit long-range electrostatics. PET-MAD's energies favour large dipoles more than r²SCAN's do, so it probably exaggerates differences between layers. The slab's free faces can set its gap. The melt's height is fixed by an assumed volume for each oxide, which the added thickness mostly repeats.", "note": "This is one small glass. Its step scatters from glass to glass by 0.6 to 1.2 V, depending on the layer, so only the mean of many is a prediction. A state's shares are as the DFT code divides it among the atoms, and another division would give other shares.", "zero_of_the_shifts": "The blank only adds HfO₂ to HfO₂, which should shift nothing, yet its vacuum step lies 0.26 ± 0.05 V from that of the stack with no layer, for an unknown cause. So the zero of these shifts is unsure by about that much, and those from the blank were mostly more negative than the measured ones. This layer's mean shift is negative from the blank and positive from the stack with no layer, so the calculation doesn't show which way it moves a threshold.", "threshold_shift_of_all_cells_V": {"mean": -0.193, "standard_error": 0.07, "cells": 127, "mean_from_the_stack_with_no_layer": 0.063}, "r2SCAN": {"vacuum_step_hafnia_less_silica_eV": -0.338, "slab_gap_eV": 3.641, "highest_filled_state_shares": {"O": 0.94, "Si": 0.0, "Hf": 0.05, "Ge": 0.0, "Mg": 0.0}, "lowest_empty_state_shares": {"O": 0.62, "Si": 0.18, "Hf": 0.03, "Ge": 0.16, "Mg": 0.02}, "threshold_shift_V": -0.892, "largest_force_left_eV_per_angstrom": 0.112, "dopants": {"Ge": {"effective_coordination_number": 3.96, "oxygen_bond_angstrom": 1.756, "share_of_its_oxygens_on_Si": 0.24, "share_of_its_oxygens_on_Hf": 0.57}, "Mg": {"effective_coordination_number": 4.23, "oxygen_bond_angstrom": 2.015, "share_of_its_oxygens_on_Si": 0.22, "share_of_its_oxygens_on_Hf": 0.78}}, "Si_O_Si_bridges": 44, "oxygens_on_one_Si": 7, "O_O_bonds": 0}, "structure_from_the_learned_potentials": {"cell_angstrom": [10.5, 10.5, 29.0], "elements": "O Si O O Si Si O O O O O Si O Si O Si O O Si O O O O Si Si O Si O Si O Si O O O Si Si O O Si O O O Si O Si O Si Si Si O O O Si Si O O O Si O O O O O O O Si O O O O O O O O O Hf Hf O O O O O O O O Hf O O O O O O O Hf O O O O O O Hf Hf O O O O Hf O Hf Hf O O O Hf Hf O O O O Hf O O O Hf O Hf O O O Hf Hf Hf O Hf O Hf O Hf Hf Hf Hf O O Hf O Ge Ge Ge Mg O O Ge O O O O Ge O O O Ge O O O Mg O", "tags": "1000001100100110001011011011110010101011100100010011000011100010000010102122111222221221122212122111122111111221111212211121222222222211112211111111111111111111111111", "positions_angstrom": [[8.299, 9.464, 9.66], [5.124, 1.172, 6.245], [5.323, 3.706, 8.583], [8.865, 1.651, 5.948], [7.66, 2.62, 6.467], [10.136, 1.412, 6.918], [4.471, 1.132, 12.539], [3.798, 0.417, 10.297], [8.237, 4.099, 6.215], [4.528, 6.225, 8.589], [10.228, 9.606, 11.795], [8.641, 9.618, 8.075], [7.549, 8.554, 5.224], [2.916, 1.791, 12.81], [2.602, 2.819, 11.633], [0.167, 6.698, 8.609], [8.772, 8.165, 7.373], [3.753, 8.69, 9.05], [2.887, 9.97, 9.389], [9.89, 0.076, 7.797], [8.738, 2.868, 10.233], [2.601, 5.092, 16.684], [0.75, 8.021, 7.813], [0.657, 8.501, 11.039], [0.19, 0.666, 11.964], [2.434, 0.303, 8.109], [7.149, 8.805, 10.625], [9.936, 6.408, 13.133], [2.032, 4.102, 10.886], [3.25, 4.496, 9.942], [5.025, 7.752, 8.634], [9.002, 6.321, 5.405], [6.003, 1.822, 10.331], [10.246, 2.674, 7.947], [8.051, 3.721, 11.365], [6.013, 2.256, 8.78], [9.616, 1.509, 12.827], [3.163, 4.462, 7.186], [10.239, 2.596, 9.612], [1.567, 5.21, 11.923], [6.155, 9.918, 11.27], [3.552, 1.296, 5.865], [1.809, 5.321, 6.884], [1.675, 0.733, 12.69], [9.44, 5.14, 6.433], [1.423, 5.681, 8.437], [2.34, 0.419, 6.499], [1.057, 6.363, 12.906], [8.935, 7.883, 5.765], [7.305, 10.165, 7.351], [1.613, 9.411, 10.151], [7.175, 3.288, 12.546], [4.047, 4.688, 8.578], [1.264, 8.144, 6.264], [5.156, 1.198, 7.883], [0.493, 4.634, 6.163], [6.219, 7.846, 9.715], [5.152, 0.664, 11.121], [0.228, 1.287, 10.428], [9.471, 5.82, 7.911], [0.996, 1.225, 6.094], [10.416, 8.448, 5.36], [1.492, 7.751, 12.199], [2.024, 6.709, 6.017], [6.22, 2.295, 5.755], [6.49, 9.203, 6.302], [7.465, 2.416, 8.071], [5.609, 8.139, 7.158], [10.422, 7.327, 10.109], [2.268, 9.375, 5.977], [0.684, 3.793, 10.062], [5.518, 10.246, 5.568], [4.413, 5.052, 23.726], [5.574, 3.632, 14.782], [6.898, 10.3, 21.959], [8.373, 3.301, 23.346], [9.548, 7.006, 19.663], [5.614, 8.575, 20.176], [4.469, 6.626, 15.239], [1.648, 3.298, 21.96], [4.415, 8.55, 23.723], [6.895, 3.302, 21.963], [9.62, 3.309, 21.758], [4.416, 1.55, 23.723], [9.367, 0.319, 15.364], [5.783, 5.052, 22.253], [4.373, 10.303, 21.766], [7.405, 5.267, 16.16], [7.757, 3.686, 18.836], [1.648, 6.797, 21.962], [1.973, 1.546, 23.773], [9.668, 1.553, 23.712], [8.215, 1.25, 19.95], [0.534, 5.048, 22.245], [9.864, 8.345, 16.83], [7.227, 8.552, 23.774], [1.972, 5.045, 23.775], [0.333, 1.496, 20.098], [8.083, 10.397, 17.89], [5.518, 1.517, 19.977], [1.468, 1.603, 18.137], [0.537, 8.547, 22.243], [4.369, 6.803, 21.768], [5.666, 5.084, 20.048], [8.254, 8.775, 19.856], [0.166, 3.266, 18.177], [3.792, 3.367, 16.021], [2.751, 10.459, 17.686], [5.549, 8.007, 16.233], [0.538, 1.547, 22.242], [7.228, 1.55, 23.773], [0.307, 10.417, 18.01], [4.99, 3.841, 17.71], [9.578, 10.299, 19.62], [4.507, 3.299, 19.643], [1.973, 8.549, 23.774], [2.895, 8.028, 19.034], [6.897, 6.8, 21.964], [1.65, 10.298, 21.957], [1.493, 4.859, 18.561], [7.491, 8.364, 15.855], [5.405, 6.83, 17.886], [9.666, 5.053, 23.719], [9.325, 3.015, 19.717], [9.668, 8.549, 23.714], [8.374, 6.799, 23.347], [4.368, 3.306, 21.768], [9.62, 6.802, 21.758], [7.226, 5.05, 23.776], [3.118, 3.297, 23.352], [8.374, 10.299, 23.344], [5.785, 1.55, 22.252], [9.624, 10.301, 21.758], [3.12, 10.297, 23.349], [0.344, 8.589, 19.999], [6.659, 5.079, 18.085], [2.692, 2.752, 19.204], [4.351, 6.966, 19.647], [3.12, 6.797, 23.352], [5.786, 8.551, 22.251], [6.59, 10.217, 19.425], [10.499, 5.022, 20.107], [0.586, 6.623, 18.234], [1.376, 8.613, 17.917], [2.187, 8.008, 16.243], [2.774, 6.525, 15.628], [4.241, 0.027, 16.794], [8.336, 6.421, 12.438], [8.678, 6.792, 16.487], [3.115, 5.246, 19.608], [8.484, 3.112, 14.857], [8.52, 1.426, 14.244], [2.174, 2.439, 16.546], [8.359, 5.265, 11.093], [5.503, 9.686, 17.748], [7.004, 0.721, 14.008], [8.705, 9.617, 16.448], [4.45, 9.451, 15.436], [1.732, 6.072, 14.313], [8.207, 6.404, 18.368], [7.172, 4.3, 14.642], [3.265, 2.517, 14.176], [4.792, 1.562, 16.233], [7.823, 7.952, 11.823], [5.414, 1.682, 14.265], [7.292, 5.822, 13.674]]}, "structure_after_r2SCAN": {"cell_angstrom": [10.5, 10.5, 29.0], "elements": "O Si O O Si Si O O O O O Si O Si O Si O O Si O O O O Si Si O Si O Si O Si O O O Si Si O O Si O O O Si O Si O Si Si Si O O O Si Si O O O Si O O O O O O O Si O O O O O O O O O Hf Hf O O O O O O O O Hf O O O O O O O Hf O O O O O O Hf Hf O O O O Hf O Hf Hf O O O Hf Hf O O O O Hf O O O Hf O Hf O O O Hf Hf Hf O Hf O Hf O Hf Hf Hf Hf O O Hf O Ge Ge Ge Mg O O Ge O O O O Ge O O O Ge O O O Mg O", "tags": "1000001100100110001011011011110010101011100100010011000011100010000010102122111222221221122212122111122111111221111212211121222222222211112211111111111111111111111111", "positions_angstrom": [[8.31, 9.458, 9.658], [5.124, 1.172, 6.245], [5.323, 3.706, 8.583], [8.865, 1.651, 5.948], [7.66, 2.62, 6.467], [10.136, 1.412, 6.918], [4.51, 1.127, 12.546], [3.816, 0.407, 10.306], [8.237, 4.099, 6.215], [4.528, 6.225, 8.589], [10.277, 9.605, 11.83], [8.641, 9.618, 8.075], [7.549, 8.554, 5.224], [2.97, 1.802, 12.849], [2.66, 2.843, 11.68], [0.167, 6.698, 8.609], [8.772, 8.165, 7.373], [3.753, 8.69, 9.05], [2.898, 9.976, 9.392], [9.89, 0.076, 7.797], [8.773, 2.875, 10.219], [2.687, 5.188, 16.716], [0.75, 8.021, 7.813], [0.684, 8.509, 11.033], [0.236, 0.672, 11.984], [2.434, 0.303, 8.109], [7.166, 8.787, 10.627], [10.032, 6.53, 13.2], [2.058, 4.098, 10.915], [3.258, 4.508, 9.947], [5.025, 7.752, 8.634], [9.002, 6.321, 5.405], [6.013, 1.797, 10.316], [10.246, 2.674, 7.947], [8.125, 3.72, 11.386], [6.013, 2.256, 8.78], [9.667, 1.534, 12.836], [3.163, 4.462, 7.186], [10.27, 2.585, 9.617], [1.539, 5.193, 11.943], [6.18, 9.903, 11.277], [3.552, 1.296, 5.865], [1.809, 5.321, 6.884], [1.723, 0.75, 12.7], [9.44, 5.14, 6.433], [1.423, 5.681, 8.437], [2.34, 0.419, 6.499], [1.145, 6.403, 12.919], [8.935, 7.883, 5.765], [7.305, 10.165, 7.351], [1.606, 9.432, 10.127], [7.154, 3.3, 12.488], [4.047, 4.688, 8.578], [1.264, 8.144, 6.264], [5.156, 1.198, 7.883], [0.493, 4.634, 6.163], [6.225, 7.848, 9.706], [5.175, 0.65, 11.13], [0.256, 1.277, 10.438], [9.471, 5.82, 7.911], [0.996, 1.225, 6.094], [10.416, 8.448, 5.36], [1.582, 7.748, 12.136], [2.024, 6.709, 6.017], [6.22, 2.295, 5.755], [6.49, 9.203, 6.302], [7.465, 2.416, 8.071], [5.609, 8.139, 7.158], [10.43, 7.341, 10.104], [2.268, 9.375, 5.977], [0.742, 3.762, 10.054], [5.518, 10.246, 5.568], [4.5, 5.141, 23.78], [5.65, 3.705, 14.816], [6.984, 10.39, 22.012], [8.459, 3.39, 23.399], [9.64, 7.099, 19.721], [5.699, 8.661, 20.221], [4.576, 6.71, 15.3], [1.735, 3.387, 22.014], [4.502, 8.639, 23.777], [6.982, 3.391, 22.017], [9.707, 3.399, 21.812], [4.503, 1.64, 23.777], [9.425, 0.4, 15.395], [5.87, 5.141, 22.307], [4.46, 10.392, 21.82], [7.501, 5.335, 16.221], [7.864, 3.772, 18.89], [1.735, 6.887, 22.016], [2.06, 1.635, 23.827], [9.754, 1.642, 23.766], [8.316, 1.344, 20.004], [0.621, 5.137, 22.299], [9.946, 8.437, 16.9], [7.314, 8.641, 23.828], [2.059, 5.135, 23.829], [0.431, 1.582, 20.142], [8.149, 10.474, 17.942], [5.61, 1.602, 20.02], [1.558, 1.686, 18.194], [0.624, 8.636, 22.296], [4.456, 6.892, 21.821], [5.765, 5.174, 20.092], [8.354, 8.852, 19.916], [0.269, 3.356, 18.223], [3.895, 3.446, 16.078], [2.831, 10.538, 17.714], [5.644, 8.098, 16.295], [0.625, 1.636, 22.296], [7.315, 1.639, 23.827], [0.381, 10.513, 18.053], [5.077, 3.917, 17.758], [9.658, 10.386, 19.675], [4.583, 3.385, 19.701], [2.06, 8.638, 23.827], [2.989, 8.08, 19.044], [6.984, 6.89, 22.017], [1.737, 10.388, 22.01], [1.583, 4.953, 18.602], [7.583, 8.438, 15.918], [5.501, 6.915, 17.94], [9.753, 5.142, 23.773], [9.431, 3.105, 19.77], [9.755, 8.638, 23.768], [8.46, 6.888, 23.4], [4.455, 3.395, 21.822], [9.707, 6.891, 21.811], [7.313, 5.14, 23.83], [3.205, 3.386, 23.406], [8.461, 10.388, 23.397], [5.872, 1.639, 22.305], [9.71, 10.391, 21.811], [3.207, 10.386, 23.403], [0.446, 8.676, 20.031], [6.746, 5.158, 18.163], [2.79, 2.798, 19.278], [4.449, 7.054, 19.698], [3.207, 6.886, 23.406], [5.873, 8.64, 22.305], [6.661, 10.311, 19.481], [10.606, 5.106, 20.156], [0.665, 6.702, 18.271], [1.458, 8.704, 17.956], [2.242, 8.073, 16.267], [2.876, 6.611, 15.657], [4.324, 0.108, 16.832], [8.443, 6.439, 12.485], [8.775, 6.875, 16.57], [3.22, 5.304, 19.641], [8.565, 3.188, 14.818], [8.571, 1.481, 14.26], [2.281, 2.542, 16.613], [8.577, 5.243, 11.184], [5.569, 9.762, 17.799], [7.05, 0.794, 14.009], [8.787, 9.704, 16.506], [4.528, 9.526, 15.477], [1.905, 6.139, 14.286], [8.291, 6.482, 18.439], [7.246, 4.376, 14.724], [3.36, 2.505, 14.217], [4.892, 1.639, 16.282], [7.856, 7.921, 11.803], [5.451, 1.746, 14.28], [7.381, 5.853, 13.703]]}, "run_times": ["melt and quench of 2 cells with the learned potential PET-MAD, 64 runs (166 atoms): 1,960 to 6,501 s each on 4 vCPUs (AMD EPYC, Intel Xeon).", "r²SCAN relaxation, 128 runs (166 atoms): 92 to 930 s each on 16 vCPUs (AMD EPYC, Intel Xeon).", "HSE06 single point, 4 runs (166 atoms): 463 to 975 s each on 16 vCPUs (AMD EPYC, Intel Xeon)."]}